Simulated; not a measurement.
{"formula": "Na2PtSe2", "space_group": "Cmc2_1", "property": "point defect", "of": {"defect": "Se vacancy", "site": ["Se", "4a", 0, 0.0511, 0.2611]}, "method": {"name": "DD-RSH-CAM supercell at one k-point, with the atoms held where r²SCAN left them after a search in PBEsol, and corrected for its size", "program": "VASP 6.6.1, with our DFT code for the band gap and the permittivities, our DFT code for the step to the valence-band top, our DFT code for the search for higher spins, and pydefect 0.10.1 for the correction", "known_error": "Seven anion vacancies' levels were 0.2 eV from measured ones on average. Any check of this hybrid's levels against measurement, here or in the notes, used r²SCAN's step from the supercell's highest filled level to the valence-band top. None was repeated with the hybrid's own step, which is used here. That step is calculated in our DFT code, and is taken to be the same in VASP."}, "notes": ["Charges from +2 to −2 were calculated, in a supercell of 50 atoms whose images lie 10.7 Å apart. There, at one mean-value k-point, away from Γ, VASP relaxed twelve defect structures with PBEsol, and then, with r²SCAN, the best at each charge that the defect held. A relaxation stops, often at its first step in the second functional, once it is predicted to gain under 4 meV more in the first or 8 meV in the second, and that gain is counted. One that runs out of steps may have up to 50 meV left. The size correction (after Kumagai and Oba) uses a static permittivity of 7.9 to 16.2 by axis. Of two sites it is on the one that is lowest at a charge of +2, by 0.07 eV in PBEsol. Its other charges were started only there, and on another site its levels may differ.", "Only the nearest neighbours are listed, so longer bonds may be left out.", "The remaining notes are on the crystal's structure and ground state.", "The gap in r²SCAN is typically 20 to 30% too narrow, by our tests."], "caution": "Some of these results are doubtful; see the notes after them.", "structure": {"cell": {"a": 3.709, "b": 10.748, "c": 11.309}, "sites": [["Na", "4a", 0, 0.0618, 0], ["Na", "4a", 0, 0.3253, 0.2287], ["Pt", "4a", 0, 0.3632, 0.882], ["Se", "4a", 0, 0.0511, 0.2611], ["Se", "4a", 0, 0.2225, 0.503]], "relaxed_in": "r²SCAN", "starting_structure": "a calculated one from the Materials Project"}, "values": {"host_band_gap_eV": 2.38, "stable_charges": [1, 0, -1, -2], "transition_levels": [{"charges": "+1/0", "above_valence_band_eV": 0.75, "below_conduction_band_eV": 1.63}, {"charges": "0/-1", "above_valence_band_eV": 1.97, "below_conduction_band_eV": 0.41}, {"charges": "-1/-2", "above_valence_band_eV": 2.11, "below_conduction_band_eV": 0.27}]}, "ground_state": {"method": "r²SCAN", "program": "our DFT code", "energy_above_hull_meV_per_atom": 0, "magnetic_order": "none"}, "notes_on_the_results": {"notes": ["VASP then ran DD-RSH-CAM on five of the defect's structures and on the perfect cell, with the atoms held. Those are the states that were stable in r²SCAN or might become so, and the hybrid hasn't tested any other charge. The valence-band top is the perfect cell's highest level, moved by DD-RSH-CAM's own step from its k-point to the true top, and the gap of 2.4 eV is DD-RSH-CAM's by our DFT code. These values leave out spin–orbit coupling, which narrows the ground state's gap by 0.02 eV. The step from the perfect cell's highest filled level to the valence-band top is 0.25 eV, by two DD-RSH-CAM runs in our DFT code on r²SCAN's structures: the perfect supercell at its one k-point, and the crystal's own cell on a k-mesh. Having only one k-point shifts that level, usually downwards through the exact exchange, and counting the step from it cancels that error. DD-RSH-CAM's share of exact exchange falls from 100% at short range to 15% at long range, which is the inverse of the crystal's electronic permittivity, and is half way between at 0.4 Å. Where a band edge is made of d levels whose shell isn't full, DD-RSH-CAM's gap can be far too wide: by 1 to 3 eV in the monoxides from MnO to NiO (Liu et al., 2020, J. Phys.: Condens. Matter 32, 015502). In our tests it is 0.7 eV too wide in TiO₂, whose shell is empty, and in LiCoO₂, whose cobalt has no moment, it is 6.5 eV where HSE06 gives 4.2.", "As the Fermi level rises through the gap, the defect's charge goes from +1 to 0, then −1, then −2. (+1/0) lies 0.75 eV above the valence-band top and 1.63 eV below the conduction-band bottom. (0/−1) lies 1.97 eV above the valence-band top and 0.41 eV below the conduction-band bottom. (−1/−2) lies 2.11 eV above the valence-band top and 0.27 eV below the conduction-band bottom.", "Counting from the valence-band top, the study from r²SCAN's energies, in HSE06's gap of 1.8 eV, has (0/−1) at 1.62 eV; (−1/−2) at 1.64 eV. That puts (0/−1) 0.20 eV and (−1/−2) 0.19 eV below HSE06's conduction-band bottom.", "At a charge of +1, with one unpaired electron and 78% of the atoms' spin on two Pt and two Se, its 2 nearest Pt (at first 2.48 Å away) move by under 0.05 Å on average, and its 3 nearest Na (at first 2.96 Å away) move by under 0.05 Å on average. At a charge of 0, its 2 nearest Pt (at first 2.48 Å away) move by under 0.05 Å on average, and its 3 nearest Na (at first 2.96 Å away) move about 0.05 Å inwards. At a charge of −1, with one unpaired electron and 65% of the atoms' spin on two Pt, its 2 nearest Pt (at first 2.48 Å away) move about 0.05 Å inwards, and its 3 nearest Na (at first 2.96 Å away) move about 0.1 Å inwards. At a charge of −2, one Na atom nearby moves 1.0 Å towards the site, and then has 3 Se at 3.04 to 3.18 Å, 4 Pt at 3.16 to 3.52 Å and 3 Na at 3.33 to 3.63 Å.", "Where a closed shell's last filled and first empty orbitals lay close in energy and were at least partly localised, our DFT code relaxed it in r²SCAN both without spin and as a triplet. For the charge of +2, where they lay 0.20 eV apart, the triplet puts a hole into the valence band, and so isn't counted as a state of the defect; its total energy is 0.05 eV higher than the closed shell's. With the true, wider gap the defect might hold such a triplet, so the spin at +2 is unsure in r²SCAN. Our DFT code then ran DD-RSH-CAM on both spins, each held at its own structure in r²SCAN. In DD-RSH-CAM the triplet at +2 puts a carrier into a band. At the closed shell's structure instead, the triplet puts a carrier into a band. No state with opposed spins and no net moment was sought.", "At a charge of +2, DD-RSH-CAM leaves a force of 1.0 eV/Å, net of any in the perfect cell, on an atom of a localised state that misses being stable by 0.06 eV, so that state might gain up to some tenths of an eV by relaxing.", "That near the conduction-band bottom, and at so high a charge, (−1/−2) may not lie in the gap at all, given the error of the correction for the cell's size.", "The charge −1 is stable by only 0.07 eV, which is within this method's error, so it may not be stable at all.", "The remaining notes are on the crystal's structure and ground state.", "An estimate puts this formula's other structure higher. It rests on a stored DFT result in our DFT code's r²SCAN+rVV10, shifted by a fit to the scale of our DFT code's r²SCAN. Only the shift depends on a structure that a learned potential relaxed."]}, "run_times": {"this_property": ["Our DFT code, r²SCAN DFPT permittivity and Born charges with their ground state (10 atoms, 80 k-points, further k-points of its own for the field's response): 47 s on 16 vCPUs (AMD EPYC).", "Our DFT code, RPA@r²SCAN dielectric matrix at one q-point with its ground state (10 atoms, 3 k-points, 940 empty bands, 150 eV screening cutoff): 36 s on 16 vCPUs (Intel Xeon).", "Our DFT code, DD-RSH-CAM single point (10 atoms, 96 k-points): 1.7 min on 16 vCPUs (AMD EPYC).", "Our DFT code, DD-RSH-CAM's screened stand-in single point with band energies (10 atoms, 96 k-points, bands at 4 k-points): 4.1 min on 16 vCPUs (Intel Xeon).", "Our DFT code, r²SCAN single point (10 atoms, 48 k-points): 9 s on 4 vCPUs (AMD EPYC).", "Our DFT code, HSE06 single point with band energies (10 atoms, 96 k-points, bands at 4 k-points): 2.0 min on 16 vCPUs (AMD EPYC).", "Our DFT code, r²SCAN single point with band energies (10 atoms, 96 k-points, bands at 4 k-points): 14 s on 4 vCPUs (AMD EPYC).", "Our DFT code, r²SCAN DFPT Γ-point phonons, permittivity and Born charges with their ground state (10 atoms, 80 k-points, further k-points of its own for the field's response): 51 s on 16 vCPUs (AMD EPYC).", "pydefect, finite-size charge corrections, 20 runs: 2 to 4 s each on 4 vCPUs, summing to 47 s.", "Our DFT code, r²SCAN relaxation of a supercell's atoms, to compare its spins, 2 runs (49 atoms, 1 k-point): 30 s (1 step) and 3.4 min (spin-polarised, 3 steps) on 4 vCPUs (Intel Xeon).", "Our DFT code, DD-RSH-CAM single point of a supercell, to compare its spins, 3 runs (49 atoms, 1 k-point): from 5.4 min to 12 min (spin-polarised) on 4 vCPUs (Intel Xeon), summing to 23 min.", "Our DFT code, DD-RSH-CAM single point of the perfect supercell for the step to the valence-band top (50 atoms, 1 k-point): 39 s on 16 vCPUs (Intel Xeon).", "Our DFT code, DD-RSH-CAM single point with band edges for the step to the valence-band top (10 atoms, 105 k-points): 64 s on 16 vCPUs (Intel Xeon).", "Its runs, timed or not, include those on the perfect crystal, and the semilocal search for the defect's structures."]}}